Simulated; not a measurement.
{"defect": "a vacancy of Si", "place": "0.6 Å into the Si from interface 4, the lower (110) face of Si under SiO₂", "stack": "HfO₂/SiO₂ on Si(110)", "series": ["the Si vacancy in a stack of HfO₂/SiO₂ on Si(110), by its depth at interface 4, the lower (110) face of Si under SiO₂"], "model": "The clean cell has 290 atoms and is 10.9 × 11.5 Å in the plane. It repeats 15 Å of Si, 5 Å of amorphous SiO₂, 10 Å of amorphous HfO₂ and 5 Å of amorphous SiO₂, with no vacuum. The cell is a periodic stack of 15 Å of Si(110), at its own r²SCAN lattice in the plane, and 10 Å of amorphous HfO₂, of about 8.9 g/cm³, with 5 Å of amorphous SiO₂ between them on each side. The channel's two faces have 20 Si–O and 4 Si–H bonds. The film has just enough oxygen to close every shell. The learned potentials NEP89 and PET-MAD melted the film and cooled it over about 160 ps, with restraints that kept the faces' chosen bonds, the layers and a small dipole, and kept it from crystallising. It was chosen from several such quenches for a clean gap and a weak field in the channel, in r²SCAN. r²SCAN made and undid 24 defects in it, to let it settle, and relaxed its atoms and its period. A real interface has many local structures, and this is only one model.", "method": "Plane-wave PAW DFT in our DFT code, with waves that fade out about a cutoff of 510 eV and end at 561, the one k-point (¼, ¼, ¼) and 0.01 eV of Gaussian smearing. The meta-GGA r²SCAN and the screened hybrid HSE06 each relaxed all the atoms, at a fixed lattice. The learned potential PET-MAD, which knows no charge, relaxed 72 starts near this site and proposed 32 forms. Rough neutral single points, and then the relaxed states' orbitals, suggested which charges could be stable with the Fermi level between about -1.6 and 2.7 eV on HSE06's scale below. No charge past ±4 was tried, nor past ±2 in a cell that differs from the clean one only by an O atom or an added H. r²SCAN relaxed the likeliest forms, and some that were built by rule, with the charge +2, +1, 0, −1, −2, −3 or −4. In each charge that it held, it also relaxed any new form among the lowest two that another learned potential found from those forms and 32 or more distortions. That search had two rounds, whose starts and forms are counted together, repeats included. The second had more and other distortions, and handed up to twice as many forms to r²SCAN. In the end each charge's Gaussian was moved across the layers from the defect's centre, by its fitted dipole over that charge and by 4 Å at most. The dipole was fitted again there, and that correction is the one used unless it gave a lower energy. The forms were then ranked again. HSE06 relaxed the lowest of them and further starts, with the charge +2, +1, 0, −1 or −2. Each charge's lowest state was then solved again, in every functional, with a free spin and a search for lower electronic states. A charge counts only if it stays at the defect. Its periodic images are removed by this study's own solution of Komsa and Pasquarello's model, with a Gaussian charge and a fitted dipole between layers of calculated permittivity, lined up at the far atoms. As a check, HSE06 relaxed each state again in a cell of twice the area, without that search. A layer's band edges are calculated apart, in the same functional on a k-mesh, and lined up by the potential at its inner atoms. They are the bulk material's, and lack a thin layer's confinement, though a monolayer's are those of the lone sheet. A crystal's have r²SCAN's shift from spin–orbit coupling, which nothing else has, and a glass's lie in the tails of its bands. No energy has vibrations or temperature.", "known_errors": "Against 10 measured levels of dangling bonds at Si and SiC under SiO₂, HSE06 was 0.58 eV off on average (28% of the gap). That failed our check, as it did no better between like cases than predicting no change. On Si its +1/0 levels were on average 0.31 eV too low (28%), and its 0/−1 levels 0.13 eV too high (12%). On SiC those of a C adatom over a second-layer C, which may not be the measured centre, were 2.01 eV too high (62%). Against 46 measured levels of main-group defects in bulk crystals, placed in the middle of such stacks' channels, HSE06 gave a value for 43, and was 0.13 eV off on average (7% of the gap). That missed our marks, but beat predicting no change between like cases. Against 24 measured levels of transition metals placed likewise, HSE06 was 0.18 eV off on average (13% of the gap). That passed our check. Against 9 measured levels in insulators, which are less surely assigned, HSE06 gave a value for 7, and was 0.54 eV off on average (8% of the insulator's calculated gap), mostly too low. That missed our marks, but beat predicting no change between like cases. Against 36 measured valence offsets at insulators, HSE06 was 0.73 eV off on average (36% of their size), mostly too low. That missed our marks, but beat predicting no change between like cases. HSE06's isotropic hyperfine couplings were a median of 22% from 9 measured ones. That missed our marks, but beat predicting no change between like cases. This stack's HSE06 barrier for holes from Si into amorphous SiO₂, as a mean over its interfaces, is 0.91 eV (20%) under the median of 4 laboratories' measurements. This stack's HSE06 barrier for holes from amorphous HfO₂ into amorphous SiO₂, as a mean over its interfaces, is 0.26 eV (25%) under the median of 2 laboratories' measurements. This stack's HSE06 barrier for electrons from the valence edge of Si into amorphous SiO₂, as a mean over its interfaces, is 0.33 eV (8%) under the median of 2 laboratories' measurements. A 4×4 k-mesh moved r²SCAN's formation energies of seven defects by up to 0.03 eV (about 1%) in a stack on Si that is 12 Å wide, and a Si vacancy's by 0.18 eV (about 5%) in one of 11 Å. The search for forms had one round unless the method says two, and it can miss a lower one, above all in a glass. After one round, a harder search put some charge over 0.1 eV lower in r²SCAN in 18 of 70 random defects, by 0.55 eV on average (19% of those formation energies) and up to 1.3. After two, a third round did so in 8 of 50 others, by 0.47 eV on average (23% of those formation energies) and up to 1.0. A state with fewer than two unpaired electrons had our DFT code's light search for lower electronic states, and its standard one lowered none of 180 such states. In 139 defects, VASP's r²SCAN levels on the same structures differed by 0.02 eV on average (0.8% of the first layer's HSE06 gap).", "notes": ["In HSE06's charge 0 and −2 a neighbouring Si has moved into the vacant site and left its own, which makes another defect. So a level between such a charge and another joins two different defects.", "In HSE06 these atoms have left their sites in the clean stack, by up to 2.6 Å: in charge +2 and +1, O114 and Si141; in charge 0, O168; in charge −1 and −2, O114. The energies and levels of such a charge include that rearrangement.", "A cell of twice the area moves HSE06's energy of charge +2 by +0.16 eV and −2 by -0.16 eV, so the values aren't converged to better than that.", "At a level outside the gap of Si, one of the two charges would in time give its carrier to those bands. It stays at the defect here, since this thin cell's gap is wider or its own atoms hold it."], "conventions": "Edges, levels and orbitals count from each functional's own valence edge of Si, where that layer comes nearest to the defect. A formation energy has the Fermi level there, and exchanges atoms with Si. A solid element has its r²SCAN structure, a dense k-mesh, and no spin unless it's Cr, Mn, Fe, Co or Ni. Atoms keep their numbers in the clean stack. The near atoms' places count from the defect's centre, with z across the layers. Each is at its periodic image nearest that, so a bond may cross the cell's edge. An IAO charge is an atom's charge in our DFT code's intrinsic atomic orbitals. A distortion includes any shift of whole layers against each other, which so small a cell can exaggerate.", "the_site_in_the_clean_stack_in_HSE06": {"atoms": [{"atom": "Si6", "bonds_angstrom": ["O 1.660", "Si 2.377", "Si 2.387", "Si 2.395"], "bond_angles_degrees": [101.4, 110.0, 110.2, 110.4, 110.4, 113.9], "iao_charge": 0.48}], "distances_between_its_neighbours_angstrom": [3.16, 3.35, 3.35, 3.91, 3.91, 4.01]}, "band_edges_eV": {"HSE06": {"Si": {"valence": 0.0, "conduction": 1.13}, "amorphous HfO₂": {"valence": -2.58, "conduction": 2.97}, "amorphous SiO₂": {"valence": -3.59, "conduction": 3.88}}, "HISS": {"Si": {"valence": 0.0, "conduction": 1.41}, "amorphous HfO₂": {"valence": -2.96, "conduction": 3.4}, "amorphous SiO₂": {"valence": -4.07, "conduction": 4.47}}, "TASK": {"Si": {"valence": 0.0, "conduction": 1.0}, "amorphous HfO₂": {"valence": -2.33, "conduction": 2.98}, "amorphous SiO₂": {"valence": -3.37, "conduction": 5.13}}, "r²SCAN": {"Si": {"valence": 0.0, "conduction": 0.76}, "amorphous HfO₂": {"valence": -2.09, "conduction": 2.35}, "amorphous SiO₂": {"valence": -3.01, "conduction": 3.35}}, "G₀W₀ from HSE06, in the bulk crystal, on HSE06's scale, with no like correction to the defect's levels": {"known_error": "G₀W₀'s edges aren't shown to be better than the hybrids'. It has no vertex terms or vibrations, its gap of Si is 1.41 eV, or 26% over the 1.12 measured at room temperature, and a start from r²SCAN made seven crystals' gaps 6 to 15% narrower.", "Si": {"valence": -0.55, "conduction": 0.86}}}, "lowest held charges as the Fermi level rises through the gap of Si": {"HSE06": ["0"], "HISS": ["+2", "0"], "TASK": ["0"], "r²SCAN": ["0"]}, "charge_transition_levels": [{"charges": "+2/+1", "eV": {"HSE06": 0.31, "HISS": 0.41, "TASK": 0.04, "r²SCAN": 0.04}, "against Si": {"in the gap": ["HSE06", "HISS", "TASK", "r²SCAN"]}, "in_HSE06": {"both_charges_can_be_the_lowest": false, "mass_weighted_distortion_angstrom_root_u": 2.9, "from the edges of Si, eV": {"over_valence": 0.31, "under_conduction": 0.82}, "from the edges of amorphous HfO₂, eV": {"over_valence": 2.89, "under_conduction": 2.66}, "from the edges of amorphous SiO₂, eV": {"over_valence": 3.9, "under_conduction": 3.57}, "at the fixed atoms of charge +2": {"vertical_level_eV": 0.74, "relaxation_energy_eV": 0.43}, "eV in a cell of twice the area": 0.26}}, {"charges": "+2/0", "eV": {"HSE06": -0.09, "HISS": 0.07, "TASK": -0.12, "r²SCAN": -0.29}, "against Si": {"under the valence edge": ["HSE06", "TASK", "r²SCAN"], "in the gap": ["HISS"]}, "in_HSE06": {"both_charges_can_be_the_lowest": true, "mass_weighted_distortion_angstrom_root_u": 21.9, "note": "The two charges differ in their bonds, so the distortion and any relaxation energy include that rebonding, which may have a barrier.", "from the edges of Si, eV": {"over_valence": -0.09, "under_conduction": 1.22}, "from the edges of amorphous HfO₂, eV": {"over_valence": 2.49, "under_conduction": 3.06}, "from the edges of amorphous SiO₂, eV": {"over_valence": 3.5, "under_conduction": 3.97}, "eV in a cell of twice the area": -0.13}}, {"charges": "+1/0", "eV": {"HSE06": -0.5, "HISS": -0.27, "TASK": -0.29, "r²SCAN": -0.62}, "against Si": {"under the valence edge": ["HSE06", "HISS", "TASK", "r²SCAN"]}, "in_HSE06": {"both_charges_can_be_the_lowest": false, "mass_weighted_distortion_angstrom_root_u": 21.8, "note": "The two charges differ in their bonds, so the distortion and any relaxation energy include that rebonding, which may have a barrier.", "from the edges of Si, eV": {"over_valence": -0.5, "under_conduction": 1.62}, "from the edges of amorphous HfO₂, eV": {"over_valence": 2.09, "under_conduction": 3.47}, "from the edges of amorphous SiO₂, eV": {"over_valence": 3.09, "under_conduction": 4.38}, "eV in a cell of twice the area": -0.53}}, {"charges": "0/−1", "eV": {"HSE06": 1.87, "HISS": 2.18, "TASK": 1.24, "r²SCAN": 1.43}, "against Si": {"over the conduction edge": ["HSE06", "HISS", "TASK", "r²SCAN"]}, "in_HSE06": {"both_charges_can_be_the_lowest": false, "mass_weighted_distortion_angstrom_root_u": 29.7, "that without the shift of the whole Si against the rest": 25.1, "note": "The two charges differ in their bonds, so the distortion and any relaxation energy include that rebonding, which may have a barrier.", "from the edges of Si, eV": {"over_valence": 1.87, "under_conduction": -0.75}, "from the edges of amorphous HfO₂, eV": {"over_valence": 4.46, "under_conduction": 1.1}, "from the edges of amorphous SiO₂, eV": {"over_valence": 5.46, "under_conduction": 2.01}, "at the fixed atoms of charge −1": {"vertical_level_eV": 0.68, "relaxation_energy_eV": 1.2}, "eV in a cell of twice the area": 1.74}}, {"charges": "0/−2", "eV": {"HSE06": 1.5, "HISS": 1.86, "TASK": 1.24, "r²SCAN": 1.17}, "against Si": {"over the conduction edge": ["HSE06", "HISS", "TASK", "r²SCAN"]}, "in_HSE06": {"both_charges_can_be_the_lowest": true, "mass_weighted_distortion_angstrom_root_u": 24.5, "that without the shift of the whole Si against the rest": 20.7, "note": "The two charges differ in their bonds, so the distortion and any relaxation energy include that rebonding, which may have a barrier.", "from the edges of Si, eV": {"over_valence": 1.5, "under_conduction": -0.38}, "from the edges of amorphous HfO₂, eV": {"over_valence": 4.09, "under_conduction": 1.47}, "from the edges of amorphous SiO₂, eV": {"over_valence": 5.1, "under_conduction": 2.38}, "eV in a cell of twice the area": 1.38}}, {"charges": "−1/−2", "eV": {"HSE06": 1.14, "HISS": 1.54, "TASK": 1.24, "r²SCAN": 0.92}, "against Si": {"over the conduction edge": ["HSE06", "HISS", "TASK", "r²SCAN"]}, "in_HSE06": {"both_charges_can_be_the_lowest": false, "mass_weighted_distortion_angstrom_root_u": 16.2, "note": "The two charges differ in their bonds, so the distortion and any relaxation energy include that rebonding, which may have a barrier.", "from the edges of Si, eV": {"over_valence": 1.14, "under_conduction": -0.01}, "from the edges of amorphous HfO₂, eV": {"over_valence": 3.72, "under_conduction": 1.83}, "from the edges of amorphous SiO₂, eV": {"over_valence": 4.73, "under_conduction": 2.74}, "at the fixed atoms of charge −2": {"vertical_level_eV": 0.82, "relaxation_energy_eV": 0.31}, "eV in a cell of twice the area": 1.02}}], "U = E(q+1) + E(q−1) − 2E(q), in eV, by q": {"+1": {"HSE06": -0.81, "HISS": -0.68, "TASK": -0.33, "r²SCAN": -0.66}, "0": {"HSE06": 2.37, "HISS": 2.46, "TASK": 1.53, "r²SCAN": 2.04}, "−1": {"HSE06": -0.74, "HISS": -0.64, "TASK": 0.0, "r²SCAN": -0.51}}, "charge_states": [{"charge": "+2", "formation_energy_eV": {"HSE06": 2.81, "HISS": 2.75, "r²SCAN": 3.25}, "in_HSE06": {"net_spin_moment_mu_B": 0, "atoms": [{"atom": "O114", "bonds_angstrom": {"Si5": 1.674, "Si15": 1.7}, "bond_angles_degrees": [137.7], "iao_charge": -0.88, "iao_charge_in_the_clean_stack": -0.9}, {"atom": "Si15", "bonds_angstrom": {"O114": 1.7, "Si23": 2.366, "Si26": 2.377, "Si22": 2.476}, "bond_angles_degrees": [104.3, 104.8, 106.0, 107.3, 110.6, 123.6], "iao_charge": 0.56, "iao_charge_in_the_clean_stack": -0.04}, {"atom": "Si4", "bonds_angstrom": {"O112": 1.61, "Si16": 2.321, "Si3": 2.324}, "bond_angles_degrees": [114.7, 116.9, 125.0], "iao_charge": 0.82, "iao_charge_in_the_clean_stack": 0.52}, {"atom": "Si5", "bonds_angstrom": {"O113": 1.668, "O114": 1.674, "Si1": 2.342, "Si17": 2.419}, "bond_angles_degrees": [102.1, 106.4, 106.6, 111.6, 113.5, 116.6], "iao_charge": 1.05, "iao_charge_in_the_clean_stack": 0.53}, {"atom": "Si141", "bonds_angstrom": {"O147": 1.579, "O119": 1.588, "O168": 1.591, "O208": 1.82}, "bond_angles_degrees": [105.4, 108.3, 108.7, 110.3, 111.2, 112.7], "iao_charge": 1.82, "iao_charge_in_the_clean_stack": 1.82}], "distances_across_the_defect_angstrom": {"O114–Si5": 1.67, "O114–Si15": 1.7, "Si15–Si5": 3.15, "O114–Si4": 3.56, "Si15–Si4": 4.36, "Si4–Si5": 4.37}, "new_bonds_angstrom": {"Si5–O114": 1.67, "Si15–O114": 1.7, "Si141–O208": 1.82}, "broken_bonds_angstrom": {"O114–Si141": 4.47}, "largest_move_of_a_host_atom_angstrom": {"within 5 Å": 2.24, "beyond": 1.17}, "localised_orbitals": [{"eV": 0.66, "spin": "both", "filling": 0.0, "share_on_the_near_atoms": 0.69, "largest_shares": {"Si4": 0.39}}], "included_correction_for_periodic_images_eV": 0.12, "near_atoms_angstrom": {"O114": [-0.04, -0.72, 0.59], "Si15": [-1.2, -0.38, 1.79], "Si5": [0.96, -1.99, 0.16], "O113": [1.45, -1.88, -1.43], "Si4": [1.76, 2.3, 0.01], "O168": [-0.9, -1.92, -2.47], "Si22": [-2.63, 1.64, 1.77], "O112": [2.38, 2.22, -1.47], "Si235": [0.66, -2.2, -2.82], "Si3": [-0.01, 3.79, 0.25], "Si16": [2.85, 1.65, 1.96], "Si26": [0.01, -0.22, 3.83], "Si17": [2.71, -2.08, 1.83], "Si23": [-2.71, -2.2, 1.85], "Si1": [-0.11, -4.08, 0.2], "Si141": [-2.35, -2.46, -2.82], "H109": [-1.03, -4.24, -0.96], "O119": [-3.19, -2.75, -1.51], "O147": [-3.08, -1.38, -3.71], "O208": [-2.08, -3.95, -3.83]}}, "change of HSE06's formation energy in a cell of twice the area, eV": 0.16, "higher_forms_without_the_electronic_search": {"r²SCAN": [{"eV_higher": 0.19, "net_spin_moment_mu_B": 0, "new_bonds_angstrom": {"Si4–O114": 1.7, "Si5–O114": 1.69, "Si141–O208": 1.83, "O221–Hf258": 2.8}, "broken_bonds_angstrom": {"O114–Si141": 4.81}}, {"eV_higher": 0.43, "net_spin_moment_mu_B": 0, "new_bonds_angstrom": {"Si5–O114": 1.7}}, {"eV_higher": 0.48, "net_spin_moment_mu_B": 0, "new_bonds_angstrom": {"Si15–O114": 1.71, "O150–Hf238": 2.8}}, {"eV_higher": 0.68, "net_spin_moment_mu_B": 0, "new_bonds_angstrom": {"Si1–O113": 1.92, "Si4–O114": 1.68, "Si5–Si15": 2.54, "Si5–O114": 1.64, "Si141–O208": 1.82}, "broken_bonds_angstrom": {"Si1–Si5": 3.14, "O114–Si141": 5.2}}, {"eV_higher": 1.0, "net_spin_moment_mu_B": 0, "new_bonds_angstrom": {"Si5–O110": 1.93, "Si15–O114": 1.7, "O150–Hf238": 2.63}}, {"eV_higher": 1.24, "net_spin_moment_mu_B": 0, "new_bonds_angstrom": {"Si1–O113": 1.69, "Si4–Si5": 2.41, "Si5–O114": 1.6, "Si5–Si141": 2.49, "Si15–O114": 1.67}, "broken_bonds_angstrom": {"Si1–Si5": 4.39, "Si5–Si17": 4.92, "Si5–O113": 3.46, "O114–Si141": 3.25}}]}}, {"charge": "+1", "formation_energy_eV": {"HSE06": 3.12, "HISS": 3.17, "r²SCAN": 3.29}, "in_HSE06": {"net_spin_moment_mu_B": 1, "atoms": [{"atom": "O114", "bonds_angstrom": {"Si5": 1.665, "Si15": 1.688}, "bond_angles_degrees": [141.2], "iao_charge": -0.88, "iao_charge_in_the_clean_stack": -0.9}, {"atom": "Si15", "bonds_angstrom": {"O114": 1.688, "Si23": 2.357, "Si26": 2.38, "Si22": 2.476}, "bond_angles_degrees": [103.8, 104.7, 105.8, 106.4, 111.6, 124.5], "iao_charge": 0.57, "iao_charge_in_the_clean_stack": -0.04}, {"atom": "Si4", "bonds_angstrom": {"O112": 1.669, "Si3": 2.328, "Si16": 2.355}, "bond_angles_degrees": [106.5, 108.0, 116.8], "iao_charge": 0.49, "iao_charge_in_the_clean_stack": 0.52}, {"atom": "Si5", "bonds_angstrom": {"O114": 1.665, "O113": 1.676, "Si1": 2.336, "Si17": 2.416}, "bond_angles_degrees": [102.1, 107.3, 107.5, 111.7, 111.9, 116.2], "iao_charge": 1.04, "iao_charge_in_the_clean_stack": 0.53}, {"atom": "Si141", "bonds_angstrom": {"O147": 1.582, "O119": 1.582, "O168": 1.587, "O208": 1.836}, "bond_angles_degrees": [104.8, 107.2, 108.2, 110.8, 112.3, 113.3], "iao_charge": 1.82, "iao_charge_in_the_clean_stack": 1.82}], "distances_across_the_defect_angstrom": {"O114–Si5": 1.66, "O114–Si15": 1.69, "Si15–Si5": 3.16, "O114–Si4": 3.31, "Si4–Si5": 4.03, "Si15–Si4": 4.12}, "new_bonds_angstrom": {"Si5–O114": 1.66, "Si15–O114": 1.69, "Si141–O208": 1.84}, "broken_bonds_angstrom": {"O114–Si141": 4.4}, "largest_move_of_a_host_atom_angstrom": {"within 5 Å": 2.26, "beyond": 1.18}, "hirshfeld_spins": {"Si4": 0.54}, "hyperfine_couplings_MHz": [{"atom": "Si4", "isotope": "Si-29", "isotropic": -416.9, "principal_values": [-545.0, -355.6, -350.1]}, {"atom": "Si19", "isotope": "Si-29", "isotropic": -33.7, "principal_values": [-41.2, -30.7, -29.4]}, {"atom": "O112", "isotope": "O-17", "isotropic": -16.7, "principal_values": [-40.6, -5.1, -4.4]}, {"atom": "O114", "isotope": "O-17", "isotropic": -25.5, "principal_values": [-31.3, -22.7, -22.4]}], "localised_orbitals": [{"eV": -0.2, "spin": "up", "filling": 1.0, "share_on_the_near_atoms": 0.69, "largest_shares": {"Si4": 0.38, "Si3": 0.08, "Si16": 0.06, "O112": 0.06}}, {"eV": 1.43, "spin": "down", "filling": 0.0, "share_on_the_near_atoms": 0.53, "largest_shares": {"Si4": 0.24, "Si3": 0.06, "Si16": 0.05, "Si19": 0.04}}], "included_correction_for_periodic_images_eV": 0.04, "near_atoms_angstrom": {"O114": [-0.1, -0.82, 0.61], "Si15": [-1.22, -0.4, 1.81], "Si5": [0.95, -2.03, 0.18], "Si4": [1.58, 1.94, -0.12], "O113": [1.44, -1.9, -1.42], "O168": [-0.9, -1.92, -2.47], "Si22": [-2.62, 1.64, 1.78], "Si235": [0.66, -2.2, -2.8], "O112": [2.45, 2.28, -1.5], "Si3": [0.07, 3.68, 0.23], "Si16": [2.8, 1.71, 1.88], "Si26": [0.02, -0.22, 3.83], "Si17": [2.72, -2.07, 1.83], "Si23": [-2.72, -2.22, 1.87], "Si1": [-0.08, -4.12, 0.21], "Si141": [-2.35, -2.45, -2.8], "H109": [-1.01, -4.25, -0.95], "O119": [-3.2, -2.73, -1.5], "O147": [-3.07, -1.39, -3.72], "O208": [-2.08, -3.95, -3.83]}}, "change of HSE06's formation energy in a cell of twice the area, eV": 0.11, "higher_forms_without_the_electronic_search": {"r²SCAN": [{"eV_higher": 0.11, "net_spin_moment_mu_B": 1, "new_bonds_angstrom": {"Si5–O114": 1.7}}, {"eV_higher": 0.69, "net_spin_moment_mu_B": 1, "new_bonds_angstrom": {"Si5–O110": 1.92, "Si15–O114": 1.7, "O150–Hf238": 2.7}}, {"eV_higher": 0.92, "net_spin_moment_mu_B": 1, "new_bonds_angstrom": {"Si1–O113": 1.7, "Si4–Si5": 2.41, "Si5–O114": 1.59, "Si5–Si141": 2.5, "Si15–O114": 1.67}, "broken_bonds_angstrom": {"Si1–Si5": 4.38, "Si5–Si17": 4.66, "Si5–O113": 3.45, "O114–Si141": 3.23}}]}}, {"charge": "0", "formation_energy_eV": {"HSE06": 2.62, "HISS": 2.89, "r²SCAN": 2.68}, "in_HSE06": {"net_spin_moment_mu_B": 0, "atoms": [{"atom": "O114", "bonds_angstrom": {"Si5": 1.641, "Si15": 1.669}, "bond_angles_degrees": [138.8], "iao_charge": -0.91, "iao_charge_in_the_clean_stack": -0.9}, {"atom": "Si15", "bonds_angstrom": {"O114": 1.669, "Si23": 2.348, "Si26": 2.356, "Si22": 2.422}, "bond_angles_degrees": [101.1, 106.6, 109.2, 109.9, 110.2, 119.5], "iao_charge": 0.57, "iao_charge_in_the_clean_stack": -0.04}, {"atom": "Si4", "bonds_angstrom": {"O112": 1.665, "Si3": 2.381, "Si5": 2.404, "Si16": 2.425}, "bond_angles_degrees": [102.3, 106.9, 109.8, 109.9, 113.6, 114.2], "iao_charge": 0.47, "iao_charge_in_the_clean_stack": 0.52}, {"atom": "Si5", "bonds_angstrom": {"O114": 1.641, "O168": 1.645, "O113": 1.667, "Si4": 2.404}, "bond_angles_degrees": [98.1, 103.5, 103.7, 114.2, 118.1, 118.6], "iao_charge": 1.39, "iao_charge_in_the_clean_stack": 0.53}, {"atom": "Si1", "bonds_angstrom": {"H109": 1.47, "Si2": 2.354, "Si18": 2.373, "Si17": 2.535}, "bond_angles_degrees": [105.8, 106.2, 106.5, 108.4, 111.4, 117.8], "iao_charge": 0.12, "iao_charge_in_the_clean_stack": 0.0}, {"atom": "Si17", "bonds_angstrom": {"Si24": 2.363, "Si27": 2.372, "Si21": 2.512, "Si1": 2.535}, "bond_angles_degrees": [96.2, 100.0, 100.9, 103.8, 111.4, 143.1], "iao_charge": 0.01, "iao_charge_in_the_clean_stack": -0.03}, {"atom": "Si141", "bonds_angstrom": {"O147": 1.599, "O119": 1.627, "O168": 1.654, "Si235": 2.331}, "bond_angles_degrees": [94.3, 107.2, 109.8, 110.1, 115.6, 119.0], "iao_charge": 1.36, "iao_charge_in_the_clean_stack": 1.82}, {"atom": "O168", "bonds_angstrom": {"Si5": 1.645, "Si141": 1.654}, "bond_angles_degrees": [118.5], "iao_charge": -0.92, "iao_charge_in_the_clean_stack": -0.94}], "distances_across_the_defect_angstrom": {"O114–Si5": 1.64, "O114–Si15": 1.67, "Si4–Si5": 2.4, "O114–Si4": 3.1, "Si15–Si5": 3.1, "Si15–Si4": 4.15}, "new_bonds_angstrom": {"Si1–Si17": 2.53, "Si4–Si5": 2.4, "Si5–O114": 1.64, "Si5–O168": 1.65, "Si15–O114": 1.67, "Si141–Si235": 2.33}, "broken_bonds_angstrom": {"Si1–Si5": 3.9, "Si5–Si17": 4.23, "O114–Si141": 3.6, "O168–Si235": 2.96}, "largest_move_of_a_host_atom_angstrom": {"within 5 Å": 2.53, "beyond": 0.62}, "included_correction_for_periodic_images_eV": 0.0, "near_atoms_angstrom": {"Si5": [0.21, -0.06, -0.72], "O114": [-0.11, -0.5, 0.83], "O168": [-1.28, 0.09, -1.4], "O113": [0.94, -1.25, -1.63], "Si15": [-1.27, -0.23, 1.99], "Si4": [1.47, 1.93, -0.25], "H109": [0.22, -3.08, -0.53], "Si141": [-1.91, -1.2, -2.21], "Si235": [0.16, -1.98, -2.94], "Si16": [2.72, 1.65, 1.81], "Si22": [-2.64, 1.77, 1.87], "O112": [2.41, 2.33, -1.56], "O119": [-2.79, -2.12, -1.2], "Si1": [0.74, -3.64, 0.72], "Si3": [0.11, 3.83, 0.23], "Si26": [0.05, -0.19, 3.95], "Si23": [-2.67, -2.12, 2.01], "Si17": [2.58, -2.37, 1.91], "Si21": [4.03, -0.33, 1.76], "O147": [-2.9, -0.69, -3.36], "Si18": [-1.16, -3.93, 2.13], "Si27": [1.43, -2.11, 3.97], "Si2": [1.53, 5.75, 0.21], "Si24": [4.22, -4.07, 2.05]}}, "change of HSE06's formation energy in a cell of twice the area, eV": 0.08, "higher_forms_without_the_electronic_search": {"r²SCAN": [{"eV_higher": 0.74, "net_spin_moment_mu_B": 0, "new_bonds_angstrom": {"Si5–O114": 1.7}}, {"eV_higher": 0.77, "net_spin_moment_mu_B": 0, "new_bonds_angstrom": {"Si3–O112": 1.64, "Si4–Si13": 2.49, "Si4–Si15": 2.52, "Si5–O114": 1.7, "Hf238–O240": 2.57}, "broken_bonds_angstrom": {"Si3–Si13": 3.4, "Si4–O112": 3.29}}, {"eV_higher": 0.86, "net_spin_moment_mu_B": 0, "new_bonds_angstrom": {"Si4–Si5": 2.44, "Si4–O114": 1.64, "Hf238–O240": 2.67}, "broken_bonds_angstrom": {"Si3–Si4": 3.72, "Si4–Si16": 3.76}}, {"eV_higher": 1.14, "net_spin_moment_mu_B": 0, "new_bonds_angstrom": {"Si5–O114": 1.7, "Si5–Si235": 2.39, "Si17–O113": 1.69, "Hf238–O240": 2.72}, "broken_bonds_angstrom": {"Si5–Si17": 3.23, "O113–Si235": 3.78}}, {"eV_higher": 1.45, "net_spin_moment_mu_B": 0, "new_bonds_angstrom": {"Si5–O114": 1.66, "Si15–O114": 1.68, "Si141–O208": 1.85}, "broken_bonds_angstrom": {"O114–Si141": 4.31}}, {"eV_higher": 1.62, "net_spin_moment_mu_B": 0, "new_bonds_angstrom": {"Si4–O114": 1.71}}, {"eV_higher": 1.7, "net_spin_moment_mu_B": 0, "new_bonds_angstrom": {"Si1–O113": 1.7, "Si4–Si5": 2.41, "Si5–O114": 1.59, "Si5–Si141": 2.51, "Si15–O114": 1.65}, "broken_bonds_angstrom": {"Si1–Si5": 4.22, "Si5–Si17": 4.08, "Si5–O113": 3.33, "O114–Si141": 3.2}}]}}, {"charge": "−1", "formation_energy_eV": {"HSE06": 4.5, "HISS": 5.08, "r²SCAN": 4.11}, "in_HSE06": {"net_spin_moment_mu_B": 1, "atoms": [{"atom": "O114", "bonds_angstrom": {"Si141": 1.649, "Si5": 1.695}, "bond_angles_degrees": [122.1], "iao_charge": -0.9, "iao_charge_in_the_clean_stack": -0.9}, {"atom": "Si15", "bonds_angstrom": {"Si26": 2.343, "Si22": 2.375, "Si23": 2.402}, "bond_angles_degrees": [101.5, 102.3, 104.0], "iao_charge": -0.25, "iao_charge_in_the_clean_stack": -0.04}, {"atom": "Si4", "bonds_angstrom": {"O112": 1.686, "Si3": 2.333, "Si16": 2.363}, "bond_angles_degrees": [102.9, 106.6, 114.2], "iao_charge": 0.45, "iao_charge_in_the_clean_stack": 0.52}, {"atom": "Si5", "bonds_angstrom": {"O113": 1.678, "O114": 1.695, "Si1": 2.33, "Si17": 2.616}, "bond_angles_degrees": [99.7, 101.3, 101.9, 108.8, 111.8, 130.3], "iao_charge": 1.01, "iao_charge_in_the_clean_stack": 0.53}], "distances_across_the_defect_angstrom": {"O114–Si5": 1.7, "O114–Si15": 3.12, "O114–Si4": 3.49, "Si15–Si4": 3.66, "Si15–Si5": 3.71, "Si4–Si5": 4.05}, "new_bonds_angstrom": {"Si5–O114": 1.7}, "largest_move_of_a_host_atom_angstrom": {"within 5 Å": 1.34, "beyond": 0.38}, "hirshfeld_spins": {"Si4": 0.46, "Si15": 0.07}, "hyperfine_couplings_MHz": [{"atom": "Si4", "isotope": "Si-29", "isotropic": -546.2, "principal_values": [-649.9, -497.8, -490.8]}, {"atom": "Si15", "isotope": "Si-29", "isotropic": -203.0, "principal_values": [-214.0, -198.4, -196.7]}, {"atom": "O112", "isotope": "O-17", "isotropic": -23.9, "principal_values": [-45.8, -13.3, -12.7]}, {"atom": "Si16", "isotope": "Si-29", "isotropic": -33.1, "principal_values": [-42.0, -29.6, -27.7]}], "localised_orbitals": [{"eV": 0.03, "spin": "up", "filling": 1.0, "share_on_the_near_atoms": 0.56, "largest_shares": {"Si4": 0.2, "Si15": 0.11, "Si3": 0.06, "Si2": 0.04}}, {"eV": 0.39, "spin": "down", "filling": 1.0, "share_on_the_near_atoms": 0.68, "largest_shares": {"Si15": 0.35, "Si4": 0.07, "Si26": 0.06}}, {"eV": 0.72, "spin": "up", "filling": 1.0, "share_on_the_near_atoms": 0.71, "largest_shares": {"Si15": 0.27, "Si4": 0.18, "Si23": 0.05, "Si26": 0.04}}], "included_correction_for_periodic_images_eV": -0.03, "near_atoms_angstrom": {"O114": [-0.29, -0.95, -1.0], "Si15": [-1.23, 0.12, 1.78], "Si5": [0.87, -2.03, -0.39], "Si4": [1.34, 1.98, -0.03], "Si141": [-1.5, -1.44, -2.01], "O112": [2.21, 2.2, -1.46], "O113": [1.66, -2.48, -1.8], "Si17": [2.53, -1.78, 1.61], "O119": [-2.83, -1.87, -1.21], "Si23": [-2.7, -1.77, 1.99], "Si26": [-0.11, 0.07, 3.83], "Si16": [2.69, 1.98, 1.91], "Si3": [0.03, 3.89, 0.25], "Si22": [-2.74, 1.95, 1.99], "O168": [-0.78, -2.66, -2.77], "Si1": [-0.19, -4.01, 0.21], "Si235": [0.79, -2.79, -3.14], "H109": [-1.19, -4.35, -0.84]}}, "change of HSE06's formation energy in a cell of twice the area, eV": -0.05, "higher_forms_without_the_electronic_search": {"HSE06": [{"eV_higher": 0.13, "net_spin_moment_mu_B": 1, "new_bonds_angstrom": {"Si1–O113": 1.76, "Si4–O114": 1.64, "Si5–Si15": 2.36, "Si5–O114": 1.66, "Si5–Si141": 2.44}, "broken_bonds_angstrom": {"Si1–Si5": 2.67, "Si5–Si17": 3.98, "Si5–O113": 3.07, "O114–Si141": 3.47}}], "r²SCAN": [{"eV_higher": 0.16, "net_spin_moment_mu_B": 1, "new_bonds_angstrom": {"Si1–O113": 1.76, "Si4–O114": 1.65, "Si5–Si15": 2.36, "Si5–O114": 1.66, "Si5–Si141": 2.44}, "broken_bonds_angstrom": {"Si1–Si5": 2.7, "Si5–Si17": 3.97, "Si5–O113": 3.08, "O114–Si141": 3.47}}, {"eV_higher": 0.21, "net_spin_moment_mu_B": 1, "new_bonds_angstrom": {"Si15–O114": 1.75}, "broken_bonds_angstrom": {"Si15–Si26": 2.73}}, {"eV_higher": 0.44, "net_spin_moment_mu_B": 1, "new_bonds_angstrom": {"Si15–O114": 1.74}, "broken_bonds_angstrom": {"Si15–Si26": 2.72}}, {"eV_higher": 0.47, "net_spin_moment_mu_B": 1, "new_bonds_angstrom": {"Si5–O114": 1.69, "Si5–Si235": 2.39, "Si17–O113": 1.69}, "broken_bonds_angstrom": {"Si5–Si17": 3.22, "O113–Si235": 3.73}}, {"eV_higher": 0.64, "net_spin_moment_mu_B": 1, "new_bonds_angstrom": {"Si1–O113": 1.79, "Si5–Si15": 2.42, "Si5–O114": 1.7, "Hf238–O240": 2.75}, "broken_bonds_angstrom": {"Si5–Si17": 2.91, "Si5–O113": 2.84}}, {"eV_higher": 0.74, "net_spin_moment_mu_B": 1, "new_bonds_angstrom": {"Si5–O114": 1.68, "Si5–Si141": 2.54, "Si17–O113": 1.67, "O114–Si235": 1.62}, "broken_bonds_angstrom": {"Si5–Si17": 3.22, "O113–Si235": 4.12, "O114–Si141": 3.16}}, {"eV_higher": 0.86, "net_spin_moment_mu_B": 1, "new_bonds_angstrom": {"Si1–O113": 1.69, "Si4–Si5": 2.39, "Si5–O114": 1.64, "Si5–Si141": 2.43, "Si15–O114": 1.64}, "broken_bonds_angstrom": {"Si1–Si5": 4.12, "Si5–Si17": 4.07, "Si5–O113": 3.24, "O114–Si141": 3.2}}]}}, {"charge": "−2", "formation_energy_eV": {"HSE06": 5.63, "HISS": 6.62, "r²SCAN": 5.02}, "in_HSE06": {"net_spin_moment_mu_B": 0, "atoms": [{"atom": "O114", "bonds_angstrom": {"Si4": 1.643, "Si5": 1.668}, "bond_angles_degrees": [156.6], "iao_charge": -0.88, "iao_charge_in_the_clean_stack": -0.9}, {"atom": "Si15", "bonds_angstrom": {"Si23": 2.344, "Si5": 2.359, "Si22": 2.385, "Si26": 2.396}, "bond_angles_degrees": [94.8, 107.6, 108.8, 112.1, 114.4, 118.6], "iao_charge": -0.07, "iao_charge_in_the_clean_stack": -0.04}, {"atom": "Si4", "bonds_angstrom": {"O114": 1.643, "O112": 1.665, "Si16": 2.393, "Si3": 2.424}, "bond_angles_degrees": [103.3, 104.6, 104.7, 109.4, 115.8, 119.6], "iao_charge": 1.02, "iao_charge_in_the_clean_stack": 0.52}, {"atom": "Si5", "bonds_angstrom": {"O114": 1.668, "Si15": 2.359, "Si141": 2.424, "Si1": 2.603}, "bond_angles_degrees": [86.6, 104.8, 112.1, 113.4, 116.1, 123.8], "iao_charge": 0.42, "iao_charge_in_the_clean_stack": 0.53}, {"atom": "Si17", "bonds_angstrom": {"Si24": 2.374, "Si27": 2.387, "Si21": 2.407}, "bond_angles_degrees": [101.4, 102.3, 103.6], "iao_charge": -0.23, "iao_charge_in_the_clean_stack": -0.03}, {"atom": "O113", "bonds_angstrom": {"Si235": 1.598, "Si1": 1.77}, "bond_angles_degrees": [118.2], "iao_charge": -0.93, "iao_charge_in_the_clean_stack": -0.89}, {"atom": "Si141", "bonds_angstrom": {"O168": 1.628, "O119": 1.631, "O147": 1.655, "Si5": 2.424}, "bond_angles_degrees": [96.7, 102.9, 105.0, 106.3, 109.6, 134.6], "iao_charge": 1.36, "iao_charge_in_the_clean_stack": 1.82}], "distances_across_the_defect_angstrom": {"O114–Si4": 1.64, "O114–Si5": 1.67, "Si15–Si5": 2.36, "O114–Si15": 3.22, "Si4–Si5": 3.24, "Si15–Si4": 4.11}, "new_bonds_angstrom": {"Si1–O113": 1.77, "Si4–O114": 1.64, "Si5–Si15": 2.36, "Si5–O114": 1.67, "Si5–Si141": 2.42}, "broken_bonds_angstrom": {"Si5–Si17": 3.73, "Si5–O113": 3.08, "O114–Si141": 3.45}, "largest_move_of_a_host_atom_angstrom": {"within 5 Å": 2.11, "beyond": 0.35}, "localised_orbitals": [{"eV": 0.9, "spin": "both", "filling": 1.0, "share_on_the_near_atoms": 0.52, "largest_shares": {"Si17": 0.23, "Si5": 0.1, "Si1": 0.05, "Si2": 0.05}}], "included_correction_for_periodic_images_eV": -0.07, "near_atoms_angstrom": {"Si5": [-0.35, -0.64, -0.08], "O114": [0.69, 0.62, -0.37], "Si15": [-1.47, -0.05, 1.92], "Si4": [1.43, 2.06, -0.09], "Si141": [-1.77, -1.19, -1.97], "Si1": [0.36, -3.14, -0.09], "O113": [1.36, -2.77, -1.5], "O112": [2.27, 2.34, -1.51], "O168": [-0.87, -2.27, -2.79], "Si17": [2.62, -1.98, 1.74], "Si26": [0.01, -0.03, 3.8], "Si16": [2.76, 1.9, 1.89], "H109": [-0.85, -3.67, -0.8], "O119": [-3.07, -1.93, -1.32], "Si22": [-2.72, 1.98, 1.96], "Si23": [-2.77, -1.99, 2.0], "O147": [-2.32, -0.35, -3.28], "Si235": [0.66, -2.73, -2.93], "Si3": [0.1, 4.06, 0.23], "Si21": [4.08, -0.07, 1.89], "Si27": [1.46, -1.91, 3.83], "Si24": [4.15, -3.77, 2.01]}}, "change of HSE06's formation energy in a cell of twice the area, eV": -0.16, "higher_forms_without_the_electronic_search": {"HSE06": [{"eV_higher": 0.04, "net_spin_moment_mu_B": 0, "new_bonds_angstrom": {"Si1–Si17": 2.45, "Si1–O113": 1.69, "Si4–O114": 1.64, "Si5–Si15": 2.35, "Si5–O114": 1.67, "Si5–Si141": 2.36, "O266–Hf268": 2.79}, "broken_bonds_angstrom": {"Si1–Si5": 4.49, "Si1–Si18": 3.3, "Si5–Si17": 5.36, "Si5–O113": 4.74, "O114–Si141": 3.35}}], "r²SCAN": [{"eV_higher": 0.06, "net_spin_moment_mu_B": 0, "new_bonds_angstrom": {"Si1–Si17": 2.46, "Si1–O113": 1.69, "Si4–O114": 1.64, "Si5–Si15": 2.35, "Si5–O114": 1.68, "Si5–Si141": 2.36, "O266–Hf268": 2.76}, "broken_bonds_angstrom": {"Si1–Si5": 4.47, "Si1–Si18": 3.33, "Si5–Si17": 5.33, "Si5–O113": 4.73, "O114–Si141": 3.35}}, {"eV_higher": 0.28, "net_spin_moment_mu_B": 0, "new_bonds_angstrom": {"Si5–O114": 1.7}}, {"eV_higher": 0.34, "net_spin_moment_mu_B": 0, "new_bonds_angstrom": {"Si15–O114": 1.75}, "broken_bonds_angstrom": {"Si15–Si26": 2.77}}, {"eV_higher": 0.44, "net_spin_moment_mu_B": 0, "new_bonds_angstrom": {"Si5–Si15": 2.61, "Si15–O114": 1.73}, "broken_bonds_angstrom": {"Si15–Si22": 2.72, "Si15–Si23": 2.7, "Si15–Si26": 2.84}}, {"eV_higher": 0.58, "net_spin_moment_mu_B": 0, "new_bonds_angstrom": {"Si1–O113": 1.69, "Si4–O114": 1.64, "Si5–Si15": 2.36, "Si5–O114": 1.7, "Si5–Si141": 2.39}, "broken_bonds_angstrom": {"Si1–Si5": 4.61, "Si5–Si17": 4.78, "Si5–O113": 4.06, "O114–Si141": 3.4}}, {"eV_higher": 0.77, "net_spin_moment_mu_B": 0, "new_bonds_angstrom": {"Si4–O114": 1.71}, "broken_bonds_angstrom": {"Si3–Si4": 2.64, "Si4–Si16": 3.22}}, {"eV_higher": 1.52, "net_spin_moment_mu_B": 0, "new_bonds_angstrom": {"Si1–O113": 1.69, "Si4–Si5": 2.38, "Si5–O114": 1.67, "Si5–Si141": 2.46, "Si15–O114": 1.62}, "broken_bonds_angstrom": {"Si1–Si5": 3.96, "Si5–Si17": 3.84, "Si5–O113": 3.1, "O114–Si141": 3.16}}]}}], "charges_tried_and_not_held": {"r²SCAN": {"−3": "the charge or a change of bonds went elsewhere in the stack", "−4": "an electron lay in the stack's own empty states, wholly or in part"}}, "agreement_of_the_functionals": {"formation_energies_of_one_sign": "5 of 5"}, "run_times": ["r²SCAN relaxation in our DFT code (290 atoms): 198 s on 16 vCPUs (AMD EPYC).", "search of the defect's forms with the learned potential PET-MAD, 2 runs (289 atoms): 508 to 606 s each on 16 vCPUs (AMD EPYC).", "r²SCAN single point with a search for lower states in our DFT code (290 atoms): 184 s on 32 vCPUs (AMD EPYC).", "r²SCAN rough single points on the proposed forms in our DFT code, 7 runs (289 atoms): 254 to 341 s each on 16 vCPUs (AMD EPYC 9755, Intel Xeon 6975P-C, Intel Xeon Platinum 8488C).", "r²SCAN relaxation in our DFT code, 75 runs (289 to 290 atoms): 14 to 49 s each on one H100.", "relaxations with a learned potential, and not DFT, 10 runs (289 atoms): 11 to 24 s each on one shared H100.", "r²SCAN single point with a search for lower states in our DFT code, 6 runs (289 atoms): 20 to 32 s each on one H100.", "HSE06 relaxation in our DFT code (290 atoms): 464 s on 32 vCPUs (AMD EPYC).", "HSE06 single point with a search for lower states in our DFT code (290 atoms): 86 s on one H200.", "HSE06 relaxation in our DFT code, 13 runs (289 to 580 atoms): 24 to 190 s each on one H100.", "HSE06 single point with a search for lower states in our DFT code, 10 runs (289 atoms): 61 to 175 s each on one H100.", "HISS single point with a search for lower states in our DFT code, 5 runs (289 atoms): 80 to 95 s each on one H100.", "HISS single point with a search for lower states in our DFT code (290 atoms): 100 s on one H200.", "TASK single point with a search for lower states in our DFT code, 5 runs (289 atoms): 20 to 21 s each on one H100.", "TASK single point with a search for lower states in our DFT code (290 atoms): 185 s on 32 vCPUs (AMD EPYC)."]}